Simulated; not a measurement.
{"formula": "Ba4Mg3Al", "space_group": "P4/mmm", "property": "relaxed structure and formation energy", "method": {"name": "r²SCAN", "program": "dft", "known_error": "On alloys and other crystals with few anions or none in our tests, it missed measured formation enthalpies by 0.05 eV per atom and volumes by 1.5% on average. Its competing phases and elements may have used any of our builds. Put on one zero, their energies agreed within 0.13 meV per atom in nine of ten, but about one magnetic run in fifty ended in another state."}, "notes": ["A learned potential took the relaxation's first steps, and DFT finished it. No distortion of lower symmetry was looked for, except any that an order of spins or orbitals brings, so the crystal may be unstable against one.", "The hull is built from a list of measured and predicted phases of these elements, in the same method. Most of those were relaxed by a learned potential and then loosely by DFT, which in a few left the potential's cell as it was.", "The states at the Fermi level are averaged over about 0.1 eV.", "A label such as Ba1 counts that element's sites, in the structure's order.", "The formation energy is relative to bcc Ba, hcp Mg and fcc Al.", "Our list of phases has no other structure of this formula, so none was compared."], "values": {"formation_energy_eV_per_atom": -0.058, "energy_above_hull_meV_per_atom": 62, "cohesive_energy_eV_per_atom": 2.17, "band_gap_eV": 0.0, "states_at_fermi_level_per_eV_per_atom": 0.78, "unenhanced_sommerfeld_coefficient_mJ_per_K2_per_mol_of_atoms": 1.84, "density_g_per_cm3": 3.35, "volume_Å3_per_atom": 40.23, "magnetic_order": "none", "dimensions_of_bonding": 3, "is_polar": false, "nearest_neighbours_Å": {"Ba–Al": 3.61, "Ba–Mg": 3.77}, "neighbours": {"Ba1": "8 Mg (4 at 3.77 and 4 at 3.78 Å) and 4 Ba at 4.29 Å", "Ba2": "4 Al at 3.61 Å, 4 Mg at 3.80 Å and 5 Ba (1 at 3.93 and 4 at 4.29 Å)", "Mg1": "8 Ba at 3.78 Å", "Mg2": "8 Ba (4 at 3.77 and 4 at 3.80 Å)", "Al": "8 Ba at 3.61 Å [cube]"}, "lowest_mixture_of_other_formulas": [{"formula": "BaMg2", "space_group": "P6_3/mmc", "share_of_atoms": 0.562, "formation_energy_eV_per_atom": -0.097, "structure_is_from": "the Materials Project"}, {"formula": "Ba4Al5", "space_group": "P6_3/mmc", "share_of_atoms": 0.225, "formation_energy_eV_per_atom": -0.292, "structure_is_from": "the Materials Project"}, {"formula": "Ba", "share_of_atoms": 0.212}], "energy_above_that_mixture_meV_per_atom": 62}, "structure": {"cell": {"a": 4.285, "c": 17.525}, "sites": [["Ba", "2g", 0, 0, 0.1291], ["Ba", "2g", 0, 0, 0.3879], ["Mg", "1c", 0.5, 0.5, 0], ["Mg", "2h", 0.5, 0.5, 0.2568], ["Al", "1d", 0.5, 0.5, 0.5]], "relaxed_in": "r²SCAN", "before_relaxation": {"source": "a calculated one from the Alexandria database", "space_group": "P4/mmm", "cell": {"a": 4.249, "c": 17.689}, "sites": [["Ba", "2g", 0, 0, 0.1297], ["Ba", "2g", 0, 0, 0.3871], ["Mg", "1c", 0.5, 0.5, 0], ["Mg", "2h", 0.5, 0.5, 0.2569], ["Al", "1d", 0.5, 0.5, 0.5]]}}, "notes_on_the_results": {"notes": ["No moments survive from a start with parallel spins. The first, coarse run had moments, which died in the relaxation."]}, "run_times": {"relaxation_and_ground_state": ["The learned potential PET-MAD, first guess at the structure, which DFT may not use (8 atoms): 12 s on 4 vCPUs (AMD EPYC).", "r²SCAN single point, 3 runs (8 atoms): from 7 s (98 k-points, light settings) to 17 s (98 k-points, spin-polarised, light settings) on 4 vCPUs (AMD EPYC), summing to 40 s.", "r²SCAN relaxation, 3 runs (8 atoms, 5 steps): from 12 s (256 k-points) to 18 s (144 k-points, spin-polarised) on 16 vCPUs (AMD EPYC), summing to 47 s.", "r²SCAN single point with band energies (8 atoms, 243 k-points, bands at 100 k-points): 8 s on 16 vCPUs (AMD EPYC).", "Together these used 18 vCPU-minutes."]}}